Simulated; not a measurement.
{"property": "migration barrier of a dopant or an impurity", "host": "BAs", "host_structure": "zinc-blende", "guest": "Ru", "defect": "interstitial Ru", "charge": 0, "unpaired_electrons": 2, "choice_of_charge": "A rough first look in r²SCAN tried the charges +4, +3, +2, +1 and 0, and set aside +4 and +3, for which it had no lowest form that held its carriers. This one was taken as the lowest of the rest over part of the gap. It needn't be the stable one at a given Fermi level.", "definition": "The highest point of the lowest path that was found on which the guest can travel without end in at least one direction, counted from the defect's lowest form (a form is a relaxed local minimum), at a fixed charge and spin. As for diffusion in equilibrium, the path needn't pass through that form, though a guest that starts there has to get out of it first. The guest may take a host atom's site while that atom stays beside it (within 3.3 Å for the lowest form, unless the path has a lower one, and about 4.7 Å on the way, or 0.3 Å more in the larger cell). It leaves out the energy to form the defect, and any trapping at others.", "method": "Plane-wave PAW DFT in our DFT code, on the host's r²SCAN lattice, with the supercell fixed and all atoms free. Forms were relaxed from many starts and joined by climbing-image elastic bands, in r²SCAN at 420 eV, in 64 sites with 2×2×2 k-points. The search then went on from its low forms and hops in 216 sites with one mean-value k-point. In all it took 131 relaxations and 99 bands in r²SCAN. r²SCAN's barrier is from single points on the deciding structures, at 520 eV with 2×2×2 k-points. HSE06's adds to each of those the change from r²SCAN to HSE06 in the 64-site cell, where both relaxed the forms and the bands. HSE06 had no search of its own. The number of unpaired electrons was held, and a path on which it changes could be lower. There is no zero-point, thermal, spin–orbit or added dispersion term.", "known_errors": "Against measured barriers of interstitials, r²SCAN missed 13 in covalent semiconductors, mostly silicon, by 0.11 eV on average (at worst 0.75 too low); 5 of H, Li and He in TiO₂, SnO₂ and In₂O₃ by 0.42 eV on average (at worst 1.15 too low); and 10 loosely measured ones, most in nitrides, by 0.43 eV on average (at worst 1.15 too low). HSE06 did about as well. None was of a halogen or in HfO₂, ZrO₂ or Al₂O₃, and a measured barrier can include trapping or be along a harder direction. The search can miss a lower form or path. A second one, with other random starts and twice the effort, moved 3 of 97 barriers by over 0.1 eV. VASP, on the same structures, came within 0.02 eV of 18 r²SCAN barriers of closed-shell defects in hosts with a gap, on average, and 0.11 at worst.", "migration_barrier_eV": {"r2SCAN": 2.1, "HSE06": 2.14}, "r2SCAN_barrier_is_for_travel": "in all three dimensions", "directions": {"about": "These are r²SCAN's as relaxed, and those by extent count from form A. Directions and planes are in the conventional cell, and stand for their equivalents, which together may span more dimensions than one path does. All but the lowest had a lighter search, and so are upper bounds.", "r2SCAN_barriers_by_extent_of_travel_eV": {"in all three dimensions": 2.1}}, "path": {"about": "Structures and energies here are r²SCAN's as relaxed, before the final single points, and energies count from form A. A letter stands for all of a form's copies by symmetry, and a hop may be taken either way. Up to five of the lowest forms are listed, with those on the path. Other atoms than those named may lie well off their sites.", "forms": {"A": {"r2SCAN_energy_eV": 0.0, "is": "Ru between the sites. Nearest to the guest are 4 B at 2.17 to 2.18 Å and 6 As at 2.51 to 2.52 Å."}, "B": {"r2SCAN_energy_eV": 1.36, "is": "Ru between the sites. Nearest to the guest are 4 As at 2.30 Å and 6 B at 2.41 to 2.42 Å."}, "C": {"r2SCAN_energy_eV": 1.53, "is": "Ru on a site of B, with a displaced B atom 1.9 Å from it. Nearest to the guest are 1 B at 1.92 Å and 4 As at 2.28 to 2.36 Å."}}, "hops": [{"hop": 1, "between": ["B", "A"], "largest_moves": "Ru by 2.1 Å", "r2SCAN_energies_along_it_eV": [1.37, 1.55, 2.1, 1.6, 0.92, 0.18, 0.0], "is_the_highest": true, "its_moments_or_occupations_change_on_the_way": true}], "a_sequence_of_hops_that_repeats": [1, 1], "at_the_highest_saddle": "Nearest to the guest are 2 B at 2.02 to 2.19 Å, 3 As at 2.19 to 2.41 Å and 1 B at 2.43 Å."}, "other_spins_with_energies_over_this_lowest_form": [{"unpaired_electrons": 0, "is_a_closed_shell": true, "lowest_form_eV": {"r2SCAN": 0.41, "HSE06": 0.43}, "top_of_its_path_eV": {"r2SCAN": 2.11, "HSE06": 2.19}}], "r2SCAN_as_relaxed_by_sites_in_the_supercell_eV": {"64": 2.18, "216": 2.1, "64, for the larger cell's form and saddle": 2.18}, "structures": {"about": "The cells are the host's r²SCAN ones. The atoms are those within 4.5 Å of the guest, in Å from it, as r²SCAN relaxed them. The saddle needn't lie beside the lowest form.", "space_group": "F-43m (216)", "conventional_cell_ang": [[4.784, 0.0, 0.0], [0.0, 4.784, 0.0], [0.0, 0.0, 4.784]], "supercell_ang": [[0.0, -14.351, 0.0], [-14.351, 0.0, 0.0], [0.0, 0.0, -14.351]], "lowest_form": ["Ru 0.00 0.00 0.00", "B -1.25 1.25 -1.26", "B 1.26 1.25 1.26", "B -1.25 -1.26 1.26", "B 1.26 -1.26 -1.25", "As 0.00 2.51 0.00", "As -2.51 0.00 0.00", "As 0.00 0.00 -2.51", "As 2.51 -0.01 0.00", "As 0.00 0.00 2.52", "As 0.00 -2.52 0.00", "B -1.22 3.62 1.22", "B 1.22 3.62 -1.22", "B -3.62 1.21 1.22", "B 1.22 1.21 -3.62", "B 3.62 1.21 -1.22", "B -1.22 1.21 3.62", "B -1.21 -1.22 -3.62", "B -3.62 -1.22 -1.22", "B -1.21 -3.62 -1.22", "B 3.62 -1.22 1.22", "B 1.22 -1.22 3.62", "B 1.22 -3.63 1.22", "As -2.40 2.39 2.40", "As 2.40 2.39 -2.40", "As -2.39 -2.40 -2.40", "As 2.40 -2.40 2.40", "As -2.42 2.41 -2.42", "As 2.42 2.41 2.42", "As -2.42 -2.42 2.42", "As 2.42 -2.43 -2.42"], "highest_saddle": ["Ru 0.00 0.00 0.00", "B -0.56 1.94 0.03", "B 2.09 -0.62 -0.11", "As 1.17 0.53 -1.78", "As -1.86 0.64 1.25", "As 0.85 -1.93 1.16", "B -0.42 -0.58 2.32", "As -1.58 -1.75 -1.24", "B -0.36 -0.57 -2.58", "B -2.89 -0.58 -0.07", "B -0.39 -3.03 -0.08", "As 0.78 3.04 1.12", "As 3.21 0.62 1.09", "B 1.99 1.81 2.28", "As 0.79 0.62 3.48", "As -1.61 3.04 -1.30", "As 3.24 -1.80 -1.32", "B 2.15 1.95 -2.67", "As -1.59 0.63 -3.70", "B -2.78 1.82 -2.49", "B -2.89 1.91 2.40", "As 0.81 -1.81 -3.74", "As -1.60 -1.79 3.50", "As -4.01 0.63 -1.30", "B 2.06 -3.03 2.35", "B 2.00 -2.98 -2.50", "As 0.81 -4.18 -1.31"]}, "warnings_in_any_run_including_those_set_aside": {"cutoff_below_recommended": "The cutoff of 420 eV is below the recommended 500 eV.", "changed_orbitals": "An atom's p, d or f electrons moved to other orbitals or atoms between two SCF runs.", "neb_electronic_states": "The barrier may be based on energies from two different electronic states.", "neb_end_point": "The last end point has a residual force of 0.0654 eV/Å, so the barrier from this end point is underestimated.", "excitonic_instability": "At the last end point: This calculation may have missed a lower-energy state that has a band gap or unpaired electrons.", "lost_moment": "An atom or the cell lost its initial magnetic moment."}, "run_times": ["a first look at one charge, with several r²SCAN relaxations side by side, in our DFT code (65 atoms): 539 s on 16 vCPUs (AMD EPYC).", "a stretch of the search, which is many r²SCAN relaxations and elastic bands, in our DFT code, 10 runs (65 to 217 atoms): 356 to 7,808 s each on 16 vCPUs (AMD EPYC).", "r²SCAN single point, in our DFT code, 6 runs (65 atoms): 19 to 81 s each on 16 vCPUs (AMD EPYC).", "a stretch of the search, which is many r²SCAN relaxations and elastic bands, in our DFT code (217 atoms): 4,139 s on 32 vCPUs (AMD EPYC).", "r²SCAN single point, at the higher cutoff and on the finer mesh, in our DFT code, 7 runs (217 atoms): 250 to 599 s each on 16 vCPUs (AMD EPYC).", "relaxations in r²SCAN and then in HSE06, in our DFT code, 4 runs (65 atoms): 203 to 318 s each on 16 vCPUs (AMD EPYC).", "elastic bands in r²SCAN and then in HSE06, with their ends' relaxations, in our DFT code, 3 runs (65 atoms): 1,408 to 2,179 s each on 16 vCPUs (AMD EPYC).", "elastic bands in r²SCAN and then in HSE06, with their ends' relaxations, in our DFT code (65 atoms): 1,661 s on 32 vCPUs (AMD EPYC).", "HSE06 single point, in our DFT code, 2 runs (65 atoms): 111 to 312 s each on 16 vCPUs (AMD EPYC).", "r²SCAN single points that test a closed shell against spin-polarised states, in our DFT code (217 atoms): 900 s on 16 vCPUs (AMD EPYC).", "r²SCAN and HSE06 single points that test a closed shell against spin-polarised states, in our DFT code, 2 runs (65 atoms): 993 to 1,073 s each on 16 vCPUs (AMD EPYC)."]}